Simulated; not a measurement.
{"formula": "VSi2", "space_group": "P6_422", "property": "dilute substitutional solute", "of": {"solute": "P"}, "method": {"name": "r²SCAN supercell, relaxed in a fixed cell and corrected for its strain", "program": "dft", "known_error": "In pure non-magnetic metals, plain r²SCAN missed 22 measured heats of solution by 0.13 eV on average and up to 0.5, 32 changes of volume by 0.6 Å³ and up to 3.8, with transition metals' the worst, and 18 bindings with a vacancy by 0.07 eV and up to 0.2, and all three heats at saturation were 0.3 to 0.7 eV too high; no compound was checked; no magnet was checked in this functional."}, "notes": ["One atom of P took the place of one of Si or V in a ferromagnetic supercell of 72 atoms that repeats every 10.1 Å, and the atoms were relaxed in the fixed cell. Each of two unlike sites was calculated.", "No site between the atoms was calculated. Each relaxation kept its starting symmetry, so a lower form with less would have been missed. Zero-point motion and the entropy of vibrations are left out."], "caution": "The crystal's structure or ground state is in some doubt; see the notes after the results.", "values": {"replaces": "Si", "heat_of_solution_from_its_element_eV": -0.4, "chemical_potential_of_the_replaced_atom_for_that_heat_from_its_element_eV": -0.29, "heat_of_solution_at_saturation_eV": 0.34, "change_of_volume_Å3_per_solute_atom": -1.2}, "structure": {"cell": {"a": 4.53, "c": 6.325}, "sites": [["V", "3c", 0.5, 0, 0], ["Si", "6i", 0.1626, 0.3252, 0]], "relaxed_in": "r²SCAN", "starting_structure": "a measured one from the Crystallography Open Database"}, "ground_state": {"method": "r²SCAN", "program": "dft", "energy_above_hull_meV_per_atom": 0, "magnetic_order": "ferromagnetic", "kind_of_order_is_decided_in_this_method": false}, "notes_on_the_results": {"notes": ["Its heat of solution on Si is −0.40 eV, counted from black P (space group Cmce; measured enthalpies usually start from red P or else from white P, which lies higher), so dissolving it gives off heat. That is for the growth of the host that favours the solute most, with a chemical potential, counted from the element at 0 K, of −0.29 eV for Si, in equilibrium with solid V₆Si₅ from the Materials Project. It would be 4.04 eV on V, in the growth that favours each. So those differences aren't site preferences. In a growth in which the host is poorest in Si, the P prefers the site of Si to that of V by 5.03 eV. In a growth in which the host is poorest in V, the P prefers the site of Si to that of V by 4.15 eV. At saturation the heat on Si is 0.34 eV, with chemical potentials, counted from the elements at 0 K, of −0.44 eV for P and 0.00 eV for Si, in equilibrium with elemental Si and solid VP from the Materials Project. The higher that is, the less dissolves.", "Relaxing moves the nearest atoms: 5 Si by 0.03 Å outwards on average; 5 V by 0.04 Å inwards on average. By the cell's stress and the host's bulk modulus, each atom of P would shrink the crystal by 1.2 Å³, or 9% of a mean atom's volume. No moment was put on the solute.", "The remaining notes are on the crystal's structure and ground state.", "The magnetic order is undecided, since the lowest states are too close to rank with confidence. DFT often gives a metal weak moments that the real one lacks, so this one's may not be real."]}, "run_times": {"this_property": ["Choice of a supercell: 2 s on 16 vCPUs (AMD EPYC).", "r²SCAN single point, 8 runs: from 62 s (9 atoms, 1,536 k-points, spin-polarised) to 3.2 min (72 atoms, 192 k-points) on 16 vCPUs (AMD EPYC), summing to 17 min.", "r²SCAN relaxation in a fixed cell, 8 runs (72 atoms, 3×3×3 k-mesh, spin-polarised): from 2.4 min (5 steps) to 4.7 min (4 steps) on 16 vCPUs (AMD EPYC), summing to 29 min.", "Together these used 12 vCPU-hours.", "Its runs, timed or not, include those on the perfect crystal, but not any shared ones behind its elements' energies and its competing phases."]}}